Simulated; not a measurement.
{"formula": "Ce2NBr3", "space_group": "I4_1/a", "property": "relaxed structure and formation energy", "method": {"name": "r²SCAN+U (U = 1 eV on Ce)", "program": "dft", "known_error": "On oxides and halides of Ce and uranium in our tests, it missed measured formation enthalpies by 0.04 eV per atom on average."}, "notes": ["A learned potential took the relaxation's first steps, and DFT finished it. No distortion of lower symmetry was looked for, except any that an order of spins or orbitals brings, so the crystal may be unstable against one.", "The hull is built from a list of measured and predicted phases of these elements, in the same method. Most of those were relaxed by a learned potential and then loosely by DFT, which in a few left the potential's cell as it was.", "The energies of the metals with a U, and of O₂, F₂ and Cl₂, each have a shift that is fitted to measured formation enthalpies.", "A label such as Ce1 counts that element's sites, in the structure's order.", "The formation energy is relative to Ce's fitted energy, N₂ molecules and solid Br₂.", "The electrons with a U may settle in several states, and this is the lowest that a search found in this cell. The moment on Ce is the spin alone, without the orbital moment, which opposes the spin and is usually larger.", "In our tests on UO₂, CeO₂ and CeF₃, the gap in r²SCAN+U was about 1 to 3 eV too narrow (against the measured gaps in Chen and Kaltsoyannis, J. Phys. Chem. C 126, 11426, 2022; Lukens et al., Chemical Science, 2023; and Itoh et al., Journal of Luminescence, 2009).", "r²SCAN+U can choose the wrong magnetic order, or give one to a crystal that really has none."], "caution": "Some of these results are doubtful; see the notes after them.", "structure": {"origin_choice": 2, "cell": {"a": 14.768, "c": 12.096}, "sites": [["Ce", "16f", 0.129, 0.0257, 0.2475], ["Ce", "16f", 0.1596, 0.4184, 0.449], ["N", "16f", 0.2211, 0.4937, 0.5989], ["Br", "16f", 0.0171, 0.0758, 0.6048], ["Br", "16f", 0.0418, 0.378, 0.8901], ["Br", "16f", 0.0804, 0.404, 0.1938]], "relaxed_in": "r²SCAN+U (U = 1 eV on Ce)", "before_relaxation": {"source": "a measured one from the Crystallography Open Database", "space_group": "I4_1/a", "origin_choice": 2, "cell": {"a": 14.635, "c": 12.071}, "sites": [["Ce", "16f", 0.128, 0.0266, 0.2472], ["Ce", "16f", 0.1583, 0.4174, 0.4486], ["N", "16f", 0.2207, 0.4939, 0.5991], ["Br", "16f", 0.0166, 0.0762, 0.6047], ["Br", "16f", 0.0403, 0.377, 0.8893], ["Br", "16f", 0.0786, 0.4033, 0.1935]]}}, "values": {"formation_energy_eV_per_atom": -2.213, "energy_above_hull_meV_per_atom": 0, "band_gap_eV": 1.85, "gap_is_direct": true, "least_direct_gap_eV": 1.85, "density_g_per_cm3": 5.38, "volume_Å3_per_atom": 27.48, "magnetic_order": "antiferromagnetic", "kind_of_order_is_decided_in_this_method": false, "net_moment_μB_per_formula_unit": 0.0, "dimensions_of_bonding": 3, "is_polar": false, "nearest_neighbours_Å": {"Ce–N": 2.31, "Ce–Br": 3.02}, "neighbours": {"Ce1": "2 N at 2.35 Å (82° apart) and 5 Br at 3.02 to 3.33 Å [1 more Br at 4.09 Å]", "Ce2": "2 N at 2.31 and 2.38 Å (82° apart) and 6 Br at 3.04 to 3.32 Å", "N": "4 Ce (1 at 2.31, 2 at 2.35 and 1 at 2.38 Å)", "Br1": "4 Ce at 3.18 to 3.27 Å", "Br2": "3 Ce (1 at 3.02, 1 at 3.03 and 1 at 3.32 Å)", "Br3": "4 Ce at 3.04 to 3.33 Å"}, "shortest_distances_of_other_pairs_Å": {"Ce–Ce": 3.51}, "lowest_mixture_of_other_formulas": [{"formula": "Ce2Br5", "space_group": "P2_1/m", "share_of_atoms": 0.583, "formation_energy_eV_per_atom": -2.192, "structure_is_from": "the Materials Project"}, {"formula": "Ce2N2Br", "space_group": "P-3m1", "share_of_atoms": 0.417, "formation_energy_eV_per_atom": -1.89, "structure_is_by_analogy": true}], "energy_above_that_mixture_meV_per_atom": -147}, "measured": ["Measured at an unlisted temperature: a = 14.635 Å and c = 12.071 Å (Zeitschrift für Kristallographie 211, 398, 1996; COD 8103929). The relaxed volume is 2.0% larger. In the measured cell, the relaxed fractional coordinates put every atom within 0.03 Å of its measured place.", "Measured: volume 26.93 Å³/atom (diffraction)."], "notes_on_the_results": {"notes": ["The lowest orders that were compared lie within 1 meV per magnetic atom of each other, so in this method the crystal would order only below about 10 K, if at all, unless other pairs of spins couple more strongly.", "Through its 2 N and 5 Br, Ce1 shares a face with 1 Ce, edges with 6 Ce, and corners with 4 Ce. Through its 2 N and 6 Br, Ce2 shares faces with 3 Ce, edges with 5 Ce, and corners with 4 Ce.", "By learned potentials' estimate, a mixture with Ce₃NBr₆ (from the Materials Project, space group Pbca), which is not calculated here, lies about 45 meV per atom below the lowest calculated mixture of competing phases. Such an estimate is often off by about 10 meV per atom. The estimate rests on a structure that a learned potential relaxed, and DFT didn't.", "Learned potentials relaxed some other structures of this formula and put them higher, and DFT didn't calculate them, so one may still be lower. The nearest are in space groups P-1 and Ibam, and are estimated to lie about 35 and 55 meV per atom higher.", "The relaxed crystal is itself among the listed phases, one from the Materials Project, and the Materials Project or the COD lists a sample in its space group.", "The magnetic order is undecided, since the lowest states are too close to rank with confidence.", "Occupations of the f shells' natural orbitals, out of 1 for each spin, with U = 1 eV on Ce: Ce1, majority 0.99, 0.03 × 2, 0.02, 0.01 × 3 and minority 0.02 × 3, 0.01 × 3, 0.00; Ce2, majority 0.99, 0.04, 0.03, 0.02 × 2, 0.01 × 2 and minority 0.03, 0.02 × 3, 0.01 × 2, 0.00.", "The band gap is direct, at Γ."]}, "run_times": {"relaxation_and_ground_state": ["The learned potential PET-MAD, first guess at the structure, which DFT may not use (48 atoms): 13 s on 4 vCPUs (Intel Xeon).", "r²SCAN+U single point, 86 runs (spin-polarised): from 82 s (48 atoms, 2×2×2 k-mesh, light settings) to 22 min (48 atoms, 2×2×2 k-mesh) on 16 vCPUs, summing to 4.7 h.", "r²SCAN+U single point, 3 runs (48 atoms, light settings): from 5.0 min (4 k-points, spin-polarised) to 7.5 min (2×2×2 k-mesh) on 4 vCPUs (AMD EPYC), summing to 19 min.", "r²SCAN+U search for the lowest filling of the orbitals, with its SCF unconverged (48 atoms, 3 k-points, spin-polarised, light settings): 8.7 min on 4 vCPUs (AMD EPYC).", "r²SCAN+U relaxation (48 atoms, 2×2×2 k-mesh, spin-polarised, 6 steps): 9.8 min on 16 vCPUs (AMD EPYC).", "r²SCAN+U search for the lowest filling of the orbitals (48 atoms, 3 k-points, spin-polarised, light settings): 6.8 min on 4 vCPUs (AMD EPYC).", "r²SCAN+U single point with band energies, 2 runs (48 atoms, 3×3×3 k-mesh, spin-polarised): 9.6 min (bands at 3 k-points) and 16 min (bands at 32 k-points) on 16 vCPUs.", "Together these used 86 vCPU-hours."]}}